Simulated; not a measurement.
{"material": "amorphous TiO₂ on InGaSb₂", "family": "amorphous insulators on silicon, germanium and other cubic channels", "design": {"channel": "InGaSb2", "host": "Ti", "guest": null, "share": 0.4, "nitrogen": 0}, "what": "one periodic stack of amorphous TiO₂ and InGaSb₂(001), with two interfaces", "formula": "Ga24In24Ti56O124Sb40", "method": "A stack is periodic, with two abrupt interfaces on InGaSb₂(001), and has no native oxide, interlayer, hydrogen or fixed charge. Both of the channel's faces end in Ga and In. The insulator has just enough extra anions to take the electrons of the faces' cut bonds. The channel is an unstrained, ordered cell of eight atoms, and not a random alloy. The insulator was melted and quenched between the faces by the learned potential PET-MAD, with every mass set to 25 u, under restraints that keep the channel whole, its back bonds free of anions, the anions apart and the film unpolarised. Then r²SCAN relaxed it for up to about eight steps at one k-point, with the channel's inner planes held, and lined up the two sides by the potentials at their atoms. The insulator's edges are medians over 6 cells of the glass alone, which PET-MAD quenched and r²SCAN relaxed. They are from PBE0 with 1/ε∞ of exact exchange, in one snapshot of PET-MAD's zero-point and 300 K vibrations. The channel's edges are HSE06's at r²SCAN's lattice, with the valence edge raised as spin–orbit coupling raises r²SCAN's. The code is our DFT code, but for the channel's lattice and spin–orbit shift and the glass's ε∞, which are VASP's.", "check_against_measurements": {"summary": "This method failed its check, against internal photoemission from one group on 12 channels and photoemission from seven groups on silicon. Between channels, a change in the insulator's conduction edge over the channel's valence edge was 0.68 eV off (root mean square), where 0.5 was allowed and predicting no change gives 0.70. A change of insulator was 0.69 eV off for electrons, against 0.64, and 0.87 for holes, against 0.92. Without silica, both were about twice as far off as predicting no change. Against internal photoemission, the conduction edges of insulators other than silica lay 0.5 eV too low on silicon, on average, and 0.5 eV too high on germanium. Barriers for holes were 0.7 eV too high on average, and Al₂O₃'s and HfO₂'s on silicon 0.9 to 2.3 eV too high. Nine of the alloy channels weren't compared, SiGe among them. The channel's gap, which the barrier for electrons subtracts, is unchecked, as are the density, the permittivity and the bonds.", "properties": {}}, "caveats": ["The potential feels no long-range field, and it sets where the ions near the interface end up, and so the interface's dipole. Melting eight pairs again in r²SCAN moved their mean barriers by up to 0.7 eV, and the standard errors leave that out.", "A stack has a gap if r²SCAN gives it over 0.3 eV at its one k-point. The others are averaged in, and the mean is unsound if they are the majority.", "By our own rule, a cell is partly crystallised if its cations' strongest Bragg peak is over half a perfect crystal's. Glassy ones have 0.15 to 0.4 of it, and some lie between.", "The hybrid's gaps of these glasses can miss those of real films by about 2 eV either way. Silica's is 9.9 eV against a measured 8.9 (Afanas'ev and Stesmans, 2000)."], "caution": "Some of these results are doubtful; see the notes after them.", "this_stack": {"electron_barrier_ev": 1.168, "hole_barrier_ev": 3.372, "r2scan_gap_at_one_k_point_ev": 0.676}, "mean_of_all_stacks": {"electron_barrier_ev": 1.469, "hole_barrier_ev": 3.071, "percent_with_a_gap": 100.0}, "partly_crystallised": false, "strongest_bragg_peak_of_the_cations": 0.139, "mean_atom_of_the_channel_faces": {"bonds_to_insulator_anions": 2.25, "bonds_to_insulator_cations": 0.0, "bonds_along_the_face": 0.0, "share_with_under_four_bonds": 0.062}, "largest_force_left_ev_angstrom": 0.074, "quench_ps": 14.4, "structure_from_learned_potential": {"lattice_angstrom": [[12.697, 0.0, 0.0], [0.0, 12.697, 0.0], [0.0, 0.0, 33.607]], "sites_fractional": [["Ga", 0.0056, 0.9976, 0.4797], ["In", 0.2663, 0.2445, 0.4731], ["Ga", 0.9802, 0.4573, 0.4687], ["In", 0.2446, 0.7563, 0.4775], ["Ga", 0.4688, 0.9737, 0.4685], ["In", 0.7526, 0.2709, 0.4725], ["Ga", 0.4464, 0.4705, 0.4652], ["In", 0.7351, 0.7483, 0.4821], ["Sb", 0.1208, 0.3628, 0.4229], ["Sb", 0.3848, 0.1217, 0.4216], ["Sb", 0.1047, 0.8701, 0.4278], ["Sb", 0.3709, 0.6323, 0.4243], ["Sb", 0.6072, 0.3804, 0.4239], ["Sb", 0.8876, 0.1292, 0.4284], ["Sb", 0.6124, 0.866, 0.4264], ["Sb", 0.8812, 0.6263, 0.4317], ["Ga", 0.9973, 0.2461, 0.3774], ["In", 0.2428, 0.9953, 0.379], ["Ga", 0.9921, 0.7432, 0.3795], ["In", 0.2448, 0.4991, 0.3776], ["Ga", 0.5021, 0.2504, 0.3769], ["In", 0.7507, 0.0011, 0.3814], ["Ga", 0.5, 0.7456, 0.3778], ["In", 0.7503, 0.5054, 0.38], ["Sb", 0.1164, 0.125, 0.3306], ["Sb", 0.3836, 0.375, 0.3306], ["Sb", 0.1164, 0.625, 0.3306], ["Sb", 0.3836, 0.875, 0.3306], ["Sb", 0.6164, 0.125, 0.3306], ["Sb", 0.8836, 0.375, 0.3306], ["Sb", 0.6164, 0.625, 0.3306], ["Sb", 0.8836, 0.875, 0.3306], ["Ga", 0.0, 0.0, 0.2834], ["In", 0.25, 0.25, 0.2834], ["Ga", 0.0, 0.5, 0.2834], ["In", 0.25, 0.75, 0.2834], ["Ga", 0.5, 0.0, 0.2834], ["In", 0.75, 0.25, 0.2834], ["Ga", 0.5, 0.5, 0.2834], ["In", 0.75, 0.75, 0.2834], ["Sb", 0.1164, 0.375, 0.2361], ["Sb", 0.3836, 0.125, 0.2361], ["Sb", 0.1164, 0.875, 0.2361], ["Sb", 0.3836, 0.625, 0.2361], ["Sb", 0.6164, 0.375, 0.2361], ["Sb", 0.8836, 0.125, 0.2361], ["Sb", 0.6164, 0.875, 0.2361], ["Sb", 0.8836, 0.625, 0.2361], ["Ga", 0.0, 0.25, 0.1889], ["In", 0.25, 0.0, 0.1889], ["Ga", 0.0, 0.75, 0.1889], ["In", 0.25, 0.5, 0.1889], ["Ga", 0.5, 0.25, 0.1889], ["In", 0.75, 0.0, 0.1889], ["Ga", 0.5, 0.75, 0.1889], ["In", 0.75, 0.5, 0.1889], ["Sb", 0.1164, 0.125, 0.1417], ["Sb", 0.3836, 0.375, 0.1417], ["Sb", 0.1164, 0.625, 0.1417], ["Sb", 0.3836, 0.875, 0.1417], ["Sb", 0.6164, 0.125, 0.1417], ["Sb", 0.8836, 0.375, 0.1417], ["Sb", 0.6164, 0.625, 0.1417], ["Sb", 0.8836, 0.875, 0.1417], ["Ga", 0.0013, 0.9982, 0.0939], ["In", 0.2497, 0.2533, 0.092], ["Ga", 0.0021, 0.4974, 0.0943], ["In", 0.2613, 0.741, 0.0893], ["Ga", 0.5057, 0.9921, 0.0937], ["In", 0.7544, 0.2467, 0.0948], ["Ga", 0.493, 0.5063, 0.0926], ["In", 0.7523, 0.7494, 0.0915], ["Sb", 0.1167, 0.3819, 0.0431], ["Sb", 0.3897, 0.1205, 0.0483], ["Sb", 0.1003, 0.8607, 0.0476], ["Sb", 0.3862, 0.6096, 0.0371], ["Sb", 0.6221, 0.3759, 0.0496], ["Sb", 0.881, 0.123, 0.0451], ["Sb", 0.6208, 0.8755, 0.0408], ["Sb", 0.874, 0.6038, 0.0482], ["Ga", 0.9822, 0.2627, 0.0003], ["In", 0.2516, 0.9806, 0.0103], ["Ga", 0.9935, 0.7129, 0.9989], ["In", 0.177, 0.5236, 0.9797], ["Ga", 0.5316, 0.2315, 0.0057], ["In", 0.7336, 0.0268, 0.9929], ["Ga", 0.5454, 0.7086, 0.9954], ["In", 0.7296, 0.4933, 0.9909], ["O", 0.0972, 0.4002, 0.8218], ["Ti", 0.7494, 0.2831, 0.6183], ["Ti", 0.6015, 0.4278, 0.8929], ["O", 0.902, 0.9739, 0.5166], ["Ti", 0.2704, 0.018, 0.6339], ["O", 0.0888, 0.2884, 0.583], ["O", 0.7849, 0.9809, 0.9364], ["O", 0.7739, 0.02, 0.6965], ["O", 0.8659, 0.3851, 0.4907], ["O", 0.438, 0.4933, 0.6452], ["Ti", 0.5527, 0.7276, 0.899], ["O", 0.1185, 0.6706, 0.9804], ["O", 0.0888, 0.4307, 0.6398], ["Ti", 0.6174, 0.2362, 0.7098], ["O", 0.603, 0.5998, 0.5876], ["Ti", 0.7035, 0.8676, 0.581], ["Ti", 0.7024, 0.9391, 0.8984], ["O", 0.1463, 0.9247, 0.6285], ["Ti", 0.3435, 0.3318, 0.9418], ["O", 0.2025, 0.4424, 0.7517], ["Ti", 0.9694, 0.227, 0.6084], ["O", 0.0657, 0.4869, 0.93], ["Ti", 0.5123, 0.8554, 0.6437], ["Ti", 0.0693, 0.4257, 0.7709], ["O", 0.7108, 0.4397, 0.8564], ["Ti", 0.1877, 0.3714, 0.609], ["Ti", 0.5303, 0.1577, 0.623], ["Ti", 0.6051, 0.9017, 0.8119], ["O", 0.5592, 0.0252, 0.505], ["O", 0.0401, 0.9998, 0.7002], ["Ti", 0.8758, 0.2975, 0.7382], ["Ti", 0.4352, 0.2904, 0.847], ["O", 0.895, 0.3197, 0.6456], ["O", 0.255, 0.5173, 0.864], ["O", 0.1613, 0.8052, 0.695], ["Ti", 0.1208, 0.1539, 0.546], ["O", 0.3251, 0.2911, 0.5678], ["O", 0.7113, 0.0051, 0.5632], ["Ti", 0.1468, 0.7839, 0.5966], ["Ti", 0.4605, 0.6011, 0.688], ["O", 0.4723, 0.2818, 0.9593], ["O", 0.4892, 0.7335, 0.9447], ["Ti", 0.0723, 0.1422, 0.7], ["O", 0.7415, 0.231, 0.7483], ["O", 0.4467, 0.7265, 0.6551], ["Ti", 0.8292, 0.8599, 0.8029], ["Ti", 0.9667, 0.4253, 0.6712], ["Ti", 0.845, 0.0665, 0.5508], ["O", 0.8027, 0.716, 0.6327], ["O", 0.5028, 0.4203, 0.5765], ["O", 0.529, 0.7833, 0.7868], ["O", 0.8911, 0.7583, 0.962], ["O", 0.3751, 0.567, 0.7905], ["O", 0.5552, 0.8536, 0.8627], ["O", 0.914, 0.3475, 0.7853], ["O", 0.6274, 0.8409, 0.6733], ["O", 0.2386, 0.4743, 0.5703], ["Ti", 0.2871, 0.1651, 0.7254], ["O", 0.4058, 0.1525, 0.8347], ["Ti", 0.8536, 0.4388, 0.546], ["O", 0.9247, 0.7568, 0.8072], ["Ti", 0.1263, 0.5577, 0.5441], ["Ti", 0.6167, 0.1311, 0.5332], ["O", 0.5242, 0.6659, 0.7314], ["Ti", 0.3395, 0.4396, 0.7632], ["O", 0.2852, 0.3372, 0.6462], ["O", 0.9066, 0.8615, 0.6942], ["Ti", 0.4001, 0.3645, 0.6762], ["O", 0.6774, 0.6528, 0.9776], ["Ti", 0.9308, 0.4441, 0.9325], ["Ti", 0.7399, 0.5991, 0.8522], ["O", 0.1537, 0.1969, 0.7399], ["O", 0.4294, 0.6936, 0.8632], ["O", 0.7776, 0.2455, 0.832], ["O", 0.4596, 0.5242, 0.5168], ["O", 0.3302, 0.9773, 0.5756], ["O", 0.7798, 0.9167, 0.6272], ["O", 0.6173, 0.1422, 0.973], ["Ti", 0.548, 0.1616, 0.9219], ["Ti", 0.3045, 0.7812, 0.6802], ["Ti", 0.4724, 0.0999, 0.7915], ["O", 0.2435, 0.2463, 0.9622], ["O", 0.6212, 0.6001, 0.8889], ["O", 0.0241, 0.5595, 0.7724], ["Ti", 0.1262, 0.4571, 0.8718], ["O", 0.1899, 0.619, 0.5049], ["Ti", 0.771, 0.8001, 0.6755], ["Ti", 0.5733, 0.4936, 0.6207], ["O", 0.2878, 0.9451, 0.9542], ["Ti", 0.1423, 0.2101, 0.9257], ["Ti", 0.7397, 0.0498, 0.6455], ["O", 0.701, 0.6913, 0.815], ["O", 0.2476, 0.7369, 0.6252], ["O", 0.6087, 0.5569, 0.6735], ["O", 0.3515, 0.2937, 0.7219], ["O", 0.358, 0.3731, 0.4938], ["O", 0.3479, 0.3037, 0.8885], ["O", 0.3471, 0.9038, 0.4906], ["O", 0.7779, 0.1572, 0.5206], ["O", 0.4923, 0.1388, 0.5672], ["Ti", 0.0556, 0.8663, 0.6709], ["O", 0.3685, 0.3539, 0.8039], ["O", 0.4747, 0.4613, 0.8627], ["Ti", 0.3083, 0.013, 0.9094], ["O", 0.5432, 0.1472, 0.7366], ["O", 0.2055, 0.1186, 0.5916], ["Ti", 0.6894, 0.4866, 0.7131], ["O", 0.6041, 0.3759, 0.7207], ["O", 0.8385, 0.1288, 0.6131], ["O", 0.6815, 0.7991, 0.9182], ["O", 0.3868, 0.1214, 0.6276], ["O", 0.8252, 0.6746, 0.8827], ["O", 0.981, 0.133, 0.5626], ["O", 0.3647, 0.9145, 0.6515], ["O", 0.1922, 0.0913, 0.9008], ["Ti", 0.4033, 0.8365, 0.8382], ["O", 0.3543, 0.0862, 0.7598], ["O", 0.1302, 0.2453, 0.5072], ["O", 0.7448, 0.7137, 0.717], ["O", 0.6319, 0.0494, 0.8001], ["O", 0.8984, 0.3627, 0.9744], ["O", 0.8562, 0.3181, 0.5755], ["O", 0.9362, 0.5633, 0.6608], ["Ti", 0.3995, 0.738, 0.757], ["O", 0.3249, 0.9092, 0.8709], ["O", 0.559, 0.2441, 0.8054], ["O", 0.2286, 0.0908, 0.6809], ["O", 0.7533, 0.9156, 0.8451], ["O", 0.0121, 0.3615, 0.7181], ["O", 0.4152, 0.475, 0.7162], ["O", 0.3211, 0.7795, 0.8002], ["O", 0.853, 0.5284, 0.822], ["O", 0.3295, 0.6594, 0.7106], ["O", 0.1939, 0.8295, 0.5444], ["O", 0.6812, 0.5539, 0.7588], ["O", 0.8198, 0.4131, 0.709], ["Ti", 0.9674, 0.6185, 0.8175], ["O", 0.373, 0.8439, 0.7238], ["O", 0.6444, 0.4294, 0.9413], ["O", 0.6886, 0.4063, 0.6277], ["O", 0.9346, 0.1564, 0.7226], ["O", 0.1317, 0.3219, 0.8929], ["O", 0.6495, 0.2134, 0.5899], ["O", 0.4253, 0.0964, 0.9192], ["O", 0.031, 0.1902, 0.9571], ["O", 0.8795, 0.5541, 0.5798], ["O", 0.0499, 0.1852, 0.6496], ["Ti", 0.6828, 0.187, 0.7985], ["O", 0.7532, 0.7954, 0.5409], ["O", 0.5891, 0.0341, 0.6389], ["O", 0.0148, 0.7741, 0.6301], ["O", 0.0478, 0.5823, 0.8573], ["O", 0.0737, 0.6555, 0.5781], ["O", 0.9123, 0.3819, 0.8823], ["Ti", 0.3778, 0.4174, 0.5492], ["O", 0.2973, 0.1143, 0.5199], ["O", 0.7016, 0.1999, 0.6643], ["Ti", 0.2597, 0.957, 0.5308], ["O", 0.709, 0.8522, 0.7722], ["Ti", 0.3806, 0.5607, 0.8459], ["O", 0.1196, 0.0233, 0.5153], ["Ti", 0.7872, 0.6951, 0.9379], ["Ti", 0.8984, 0.9985, 0.7222], ["Ti", 0.8385, 0.3769, 0.8379], ["O", 0.5612, 0.2809, 0.8858], ["Ti", 0.6519, 0.7005, 0.7608], ["O", 0.3082, 0.4642, 0.9514], ["Ti", 0.3469, 0.1449, 0.5703], ["O", 0.8364, 0.5491, 0.9437], ["O", 0.5076, 0.2697, 0.662], ["Ti", 0.9239, 0.6459, 0.6177], ["O", 0.4646, 0.9569, 0.8076], ["O", 0.715, 0.4537, 0.5373], ["Ti", 0.5997, 0.5436, 0.537], ["O", 0.6032, 0.2369, 0.5005], ["O", 0.5652, 0.8427, 0.5942], ["O", 0.8912, 0.966, 0.7738], ["O", 0.0121, 0.4886, 0.5225], ["O", 0.6354, 0.6287, 0.4986], ["O", 0.6217, 0.0584, 0.8957]]}, "structure_after_r2scan": {"lattice_angstrom": [[12.697, 0.0, 0.0], [0.0, 12.697, 0.0], [0.0, 0.0, 33.607]], "sites_fractional": [["Ga", 0.0122, 0.999, 0.4798], ["In", 0.2659, 0.2522, 0.4704], ["Ga", 0.9867, 0.4665, 0.4694], ["In", 0.2596, 0.7573, 0.4727], ["Ga", 0.477, 0.9788, 0.4702], ["In", 0.7631, 0.2759, 0.4728], ["Ga", 0.4579, 0.4648, 0.4662], ["In", 0.7466, 0.7577, 0.4826], ["Sb", 0.1223, 0.3703, 0.4224], ["Sb", 0.3876, 0.1227, 0.423], ["Sb", 0.1094, 0.8697, 0.4283], ["Sb", 0.385, 0.6284, 0.4247], ["Sb", 0.6133, 0.3767, 0.4236], ["Sb", 0.8955, 0.1326, 0.4293], ["Sb", 0.6175, 0.8699, 0.4275], ["Sb", 0.8858, 0.6308, 0.4326], ["Ga", 0.0006, 0.249, 0.3768], ["In", 0.245, 0.9974, 0.3792], ["Ga", 0.9957, 0.7454, 0.3788], ["In", 0.2497, 0.5044, 0.3773], ["Ga", 0.5027, 0.2501, 0.3764], ["In", 0.7551, 0.0054, 0.3816], ["Ga", 0.5058, 0.7502, 0.3772], ["In", 0.7524, 0.5089, 0.3802], ["Sb", 0.1164, 0.125, 0.3306], ["Sb", 0.3836, 0.375, 0.3306], ["Sb", 0.1164, 0.625, 0.3306], ["Sb", 0.3836, 0.875, 0.3306], ["Sb", 0.6164, 0.125, 0.3306], ["Sb", 0.8836, 0.375, 0.3306], ["Sb", 0.6164, 0.625, 0.3306], ["Sb", 0.8836, 0.875, 0.3306], ["Ga", 0.0, 0.0, 0.2834], ["In", 0.25, 0.25, 0.2834], ["Ga", 0.0, 0.5, 0.2834], ["In", 0.25, 0.75, 0.2834], ["Ga", 0.5, 0.0, 0.2834], ["In", 0.75, 0.25, 0.2834], ["Ga", 0.5, 0.5, 0.2834], ["In", 0.75, 0.75, 0.2834], ["Sb", 0.1164, 0.375, 0.2361], ["Sb", 0.3836, 0.125, 0.2361], ["Sb", 0.1164, 0.875, 0.2361], ["Sb", 0.3836, 0.625, 0.2361], ["Sb", 0.6164, 0.375, 0.2361], ["Sb", 0.8836, 0.125, 0.2361], ["Sb", 0.6164, 0.875, 0.2361], ["Sb", 0.8836, 0.625, 0.2361], ["Ga", 0.0, 0.25, 0.1889], ["In", 0.25, 0.0, 0.1889], ["Ga", 0.0, 0.75, 0.1889], ["In", 0.25, 0.5, 0.1889], ["Ga", 0.5, 0.25, 0.1889], ["In", 0.75, 0.0, 0.1889], ["Ga", 0.5, 0.75, 0.1889], ["In", 0.75, 0.5, 0.1889], ["Sb", 0.1164, 0.125, 0.1417], ["Sb", 0.3836, 0.375, 0.1417], ["Sb", 0.1164, 0.625, 0.1417], ["Sb", 0.3836, 0.875, 0.1417], ["Sb", 0.6164, 0.125, 0.1417], ["Sb", 0.8836, 0.375, 0.1417], ["Sb", 0.6164, 0.625, 0.1417], ["Sb", 0.8836, 0.875, 0.1417], ["Ga", 0.9998, 0.9996, 0.0947], ["In", 0.2503, 0.2521, 0.093], ["Ga", 0.0035, 0.4953, 0.0951], ["In", 0.2596, 0.7425, 0.0898], ["Ga", 0.5051, 0.992, 0.0944], ["In", 0.7525, 0.2486, 0.0954], ["Ga", 0.4921, 0.5058, 0.0933], ["In", 0.7518, 0.7498, 0.092], ["Sb", 0.1182, 0.3799, 0.0446], ["Sb", 0.3885, 0.1193, 0.0491], ["Sb", 0.0977, 0.8633, 0.0477], ["Sb", 0.3836, 0.6091, 0.0375], ["Sb", 0.6197, 0.3776, 0.0503], ["Sb", 0.8803, 0.1241, 0.0463], ["Sb", 0.6181, 0.874, 0.0415], ["Sb", 0.876, 0.6034, 0.0495], ["Ga", 0.9814, 0.2644, 0.0024], ["In", 0.25, 0.9827, 0.0112], ["Ga", 0.9965, 0.7149, 0.0011], ["In", 0.1832, 0.5242, 0.9837], ["Ga", 0.527, 0.2327, 0.0078], ["In", 0.7294, 0.0289, 0.9968], ["Ga", 0.5488, 0.7052, 0.9971], ["In", 0.7386, 0.49, 0.9936], ["O", 0.1027, 0.4034, 0.8253], ["Ti", 0.7624, 0.2897, 0.62], ["Ti", 0.6076, 0.4214, 0.8966], ["O", 0.9073, 0.978, 0.517], ["Ti", 0.2784, 0.0245, 0.634], ["O", 0.101, 0.2888, 0.5821], ["O", 0.7879, 0.9818, 0.9415], ["O", 0.7853, 0.0244, 0.6958], ["O", 0.8761, 0.3905, 0.4929], ["O", 0.4459, 0.4982, 0.6473], ["Ti", 0.5572, 0.7241, 0.901], ["O", 0.1222, 0.67, 0.9843], ["O", 0.1032, 0.4266, 0.6392], ["Ti", 0.6308, 0.2402, 0.7107], ["O", 0.6066, 0.6004, 0.5883], ["Ti", 0.7085, 0.8785, 0.581], ["Ti", 0.7086, 0.9389, 0.9029], ["O", 0.1565, 0.9283, 0.6316], ["Ti", 0.3392, 0.3242, 0.9417], ["O", 0.209, 0.4475, 0.7555], ["Ti", 0.982, 0.2319, 0.6081], ["O", 0.0687, 0.4854, 0.9336], ["Ti", 0.5192, 0.8589, 0.6439], ["Ti", 0.0748, 0.4321, 0.7743], ["O", 0.7195, 0.4353, 0.861], ["Ti", 0.2046, 0.3684, 0.6077], ["Ti", 0.5371, 0.166, 0.6234], ["Ti", 0.6151, 0.9044, 0.8152], ["O", 0.5651, 0.0333, 0.5073], ["O", 0.0521, 0.0054, 0.7022], ["Ti", 0.8879, 0.3029, 0.7386], ["Ti", 0.444, 0.2917, 0.8478], ["O", 0.9083, 0.3222, 0.647], ["O", 0.2622, 0.5196, 0.867], ["O", 0.1715, 0.8108, 0.6989], ["Ti", 0.1321, 0.1545, 0.5451], ["O", 0.3234, 0.2928, 0.5703], ["O", 0.7189, 0.0172, 0.566], ["Ti", 0.1557, 0.7855, 0.5999], ["Ti", 0.4696, 0.6052, 0.6885], ["O", 0.4684, 0.2812, 0.9609], ["O", 0.4917, 0.7289, 0.9464], ["Ti", 0.0836, 0.1475, 0.7008], ["O", 0.7536, 0.2383, 0.7495], ["O", 0.4563, 0.7299, 0.6566], ["Ti", 0.8461, 0.8746, 0.808], ["Ti", 0.985, 0.4268, 0.6713], ["Ti", 0.8557, 0.0721, 0.5512], ["O", 0.8186, 0.7152, 0.6376], ["O", 0.5046, 0.4126, 0.5815], ["O", 0.5407, 0.7915, 0.7866], ["O", 0.8913, 0.7554, 0.9643], ["O", 0.3838, 0.5654, 0.7929], ["O", 0.5638, 0.8502, 0.8636], ["O", 0.924, 0.3524, 0.7867], ["O", 0.6345, 0.8488, 0.6731], ["O", 0.2506, 0.477, 0.5707], ["Ti", 0.2979, 0.1689, 0.7262], ["O", 0.4179, 0.1517, 0.8364], ["Ti", 0.8672, 0.4439, 0.5471], ["O", 0.9292, 0.7625, 0.8134], ["Ti", 0.1383, 0.564, 0.5454], ["Ti", 0.6263, 0.1398, 0.5346], ["O", 0.5335, 0.6667, 0.7334], ["Ti", 0.3468, 0.4411, 0.7645], ["O", 0.2968, 0.3399, 0.6481], ["O", 0.9181, 0.8688, 0.6954], ["Ti", 0.4104, 0.3693, 0.678], ["O", 0.681, 0.6498, 0.9803], ["Ti", 0.9345, 0.4429, 0.9345], ["Ti", 0.7412, 0.5936, 0.8552], ["O", 0.1657, 0.2004, 0.7412], ["O", 0.4375, 0.6918, 0.8643], ["O", 0.7851, 0.2454, 0.8327], ["O", 0.4769, 0.5147, 0.5183], ["O", 0.3436, 0.9846, 0.5757], ["O", 0.7878, 0.9193, 0.6276], ["O", 0.6124, 0.1414, 0.9758], ["Ti", 0.545, 0.1577, 0.9247], ["Ti", 0.3128, 0.7877, 0.6812], ["Ti", 0.4833, 0.1012, 0.7932], ["O", 0.2431, 0.2328, 0.963], ["O", 0.6267, 0.5965, 0.8944], ["O", 0.0301, 0.5655, 0.7774], ["Ti", 0.1331, 0.4593, 0.875], ["O", 0.2025, 0.6341, 0.509], ["Ti", 0.7812, 0.8093, 0.6761], ["Ti", 0.5795, 0.4931, 0.6209], ["O", 0.2851, 0.9421, 0.9549], ["Ti", 0.1402, 0.2061, 0.9265], ["Ti", 0.7502, 0.0566, 0.6445], ["O", 0.6849, 0.6681, 0.8165], ["O", 0.2572, 0.7381, 0.629], ["O", 0.6152, 0.563, 0.6734], ["O", 0.3627, 0.2982, 0.724], ["O", 0.3641, 0.3721, 0.4955], ["O", 0.3541, 0.3005, 0.8883], ["O", 0.3533, 0.9041, 0.492], ["O", 0.7884, 0.1647, 0.5221], ["O", 0.4996, 0.1534, 0.5679], ["Ti", 0.0675, 0.8714, 0.6734], ["O", 0.3753, 0.3554, 0.8055], ["O", 0.4833, 0.4585, 0.8645], ["Ti", 0.3055, 0.0102, 0.9104], ["O", 0.5621, 0.1507, 0.7402], ["O", 0.2135, 0.1192, 0.5941], ["Ti", 0.7005, 0.4857, 0.7095], ["O", 0.6119, 0.379, 0.7216], ["O", 0.8507, 0.1341, 0.6143], ["O", 0.6824, 0.7996, 0.9218], ["O", 0.3963, 0.1249, 0.6285], ["O", 0.823, 0.6784, 0.8837], ["O", 0.9921, 0.1331, 0.5642], ["O", 0.3738, 0.9186, 0.6519], ["O", 0.1879, 0.0865, 0.9011], ["Ti", 0.4122, 0.8368, 0.8392], ["O", 0.3658, 0.0914, 0.7611], ["O", 0.1325, 0.2446, 0.5064], ["O", 0.7529, 0.7339, 0.7198], ["O", 0.643, 0.0513, 0.8031], ["O", 0.8974, 0.3681, 0.9781], ["O", 0.8696, 0.3237, 0.5772], ["O", 0.9579, 0.5662, 0.6634], ["Ti", 0.4119, 0.7458, 0.7567], ["O", 0.3323, 0.9062, 0.8724], ["O", 0.5693, 0.2492, 0.8078], ["O", 0.24, 0.0958, 0.6821], ["O", 0.7653, 0.9226, 0.8504], ["O", 0.0251, 0.3682, 0.72], ["O", 0.4208, 0.481, 0.7177], ["O", 0.3325, 0.7808, 0.8004], ["O", 0.8591, 0.5281, 0.8258], ["O", 0.3393, 0.6676, 0.7123], ["O", 0.2003, 0.8382, 0.5508], ["O", 0.7011, 0.5583, 0.7533], ["O", 0.8318, 0.4139, 0.7089], ["Ti", 0.9711, 0.6221, 0.8225], ["O", 0.3871, 0.8524, 0.7242], ["O", 0.6517, 0.4228, 0.9448], ["O", 0.6986, 0.4109, 0.6323], ["O", 0.9466, 0.1622, 0.7236], ["O", 0.1456, 0.3253, 0.8969], ["O", 0.6613, 0.2196, 0.5925], ["O", 0.4196, 0.096, 0.9223], ["O", 0.0268, 0.1959, 0.9574], ["O", 0.8936, 0.5554, 0.5827], ["O", 0.0607, 0.1904, 0.6506], ["Ti", 0.691, 0.1901, 0.7982], ["O", 0.7618, 0.8047, 0.5422], ["O", 0.5997, 0.0453, 0.6398], ["O", 0.0256, 0.7779, 0.6331], ["O", 0.0507, 0.5853, 0.8625], ["O", 0.0855, 0.6555, 0.5821], ["O", 0.9213, 0.3765, 0.8843], ["Ti", 0.3858, 0.4145, 0.55], ["O", 0.2963, 0.1183, 0.5214], ["O", 0.7189, 0.2069, 0.6664], ["Ti", 0.2661, 0.9576, 0.5316], ["O", 0.7257, 0.846, 0.7812], ["Ti", 0.389, 0.5583, 0.8473], ["O", 0.125, 0.0215, 0.5165], ["Ti", 0.7878, 0.6928, 0.9399], ["Ti", 0.9089, 0.0047, 0.7225], ["Ti", 0.8469, 0.3762, 0.8398], ["O", 0.5662, 0.2768, 0.889], ["Ti", 0.6608, 0.7012, 0.7622], ["O", 0.3063, 0.4552, 0.9534], ["Ti", 0.3549, 0.1437, 0.5702], ["O", 0.8393, 0.5479, 0.9438], ["O", 0.5176, 0.2718, 0.6642], ["Ti", 0.9388, 0.6478, 0.6203], ["O", 0.474, 0.959, 0.8102], ["O", 0.7272, 0.4596, 0.5404], ["Ti", 0.6132, 0.5493, 0.5368], ["O", 0.6144, 0.2487, 0.5042], ["O", 0.5715, 0.8487, 0.5944], ["O", 0.9006, 0.9763, 0.7746], ["O", 0.0238, 0.4968, 0.5233], ["O", 0.646, 0.6398, 0.5009], ["O", 0.6184, 0.0506, 0.901]]}, "definitions": "The barrier for holes is the channel's valence edge less the insulator's, and that for electrons is the insulator's conduction edge less the channel's. By our own rule, the glass's valence edge passes over one filled level for every 20 anions, which in oxides usually puts it 0.2 to 0.7 eV under the highest, and with nitrogen can put it further. Its conduction edge passes over up to as many empty levels that are spread over fewer than ten atoms.", "notes_on_the_results": {"caveats": ["The channel has next to no gap in this calculation, and any that the real one has would lower the barrier for electrons."]}, "run_times": ["r²SCAN and HSE06 on the channel's crystal in our DFT code (8 atoms): 296 s on 16 vCPUs (Intel Xeon).", "melt, quench and vibrations of the glass with PET-MAD, 6 runs (105 atoms): 1,273 to 3,228 s each on 4 vCPUs (AMD EPYC, Intel Xeon).", "r²SCAN relaxation of the glass in our DFT code, 6 runs (105 atoms): 143 to 1,404 s each on 16 vCPUs (AMD EPYC, Intel Xeon).", "levels of the glass in our DFT code, once with HSE06 and twice with dielectric-dependent PBE0, 6 runs (105 atoms): 282 to 732 s each on 16 vCPUs (AMD EPYC).", "melt and quench of the insulator on the channel with PET-MAD, 10 runs (268 atoms): 802 to 1,639 s each on 16 vCPUs (AMD EPYC, Intel Xeon).", "r²SCAN relaxation of the stack in our DFT code, 10 runs (268 atoms): 388 to 1,316 s each on 16 vCPUs (AMD EPYC, Intel Xeon)."]}